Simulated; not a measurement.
{"formula": "Os2Ge3", "space_group": "Pbcn", "property": "orbital make-up of the electronic states", "method": {"name": "r²SCAN, with Löwdin's projections of the states", "program": "our DFT code", "known_error": "In our tests on 61 crystals, our DFT code and VASP agreed within 0.05 eV on a centre and 1 point on a share nine times in ten, but another choice of orbitals often changes a share by 10 to 60% of itself, and typically moves a centre by 0.1 eV, or by 0.3 for an early metal's d and 0.7 for a metal's p."}, "notes": ["Our DFT code projects the states on free atoms' orbitals, made orthogonal by Löwdin's method, and our own script averages over energy, so counts and shares are approximate.", "A shell's centre is the mean energy of the middle 80% of its filled states, over all its element's atoms, and its marks are the means around their 10% and 90% points. Its count includes its share of the bonds, so a formally empty shell has one too.", "Energies are from the valence-band top, and states are counted down to −12 eV, or −17 for Ge 4s and Ge 4p. A shell may have gaps between its marks, so its centre is a mean and needn't be a level. Weight in a distant band can pull a mark far out, and the centre too.", "The shares of the highest filled and the lowest empty state are means over any states that are degenerate with them. Those within 0.3 eV can differ, since a flatter band nearby can outweigh that state.", "The rest of the states lies in shells that aren't named, such as most elements' outer s, or in no orbital, as between the atoms. Most metals' empty p shells aren't projected on, so their neighbours' counts and shares take in part of that weight.", "These states are calculated without spin–orbit coupling, which would split Os 5d.", "The remaining notes are on the crystal's structure and ground state.", "In an intermetallic compound, boride, carbide or silicide of a transition metal, the gap in r²SCAN can be too wide as well as too narrow.", "With spin–orbit coupling a gap in r²SCAN is usually too narrow, so it needn't be nearer the real one than the gap without."], "caution": "The crystal's structure or ground state is in some doubt; see the notes after the results.", "values": {"filled_shells": {"Os 5d": {"electrons_per_atom": 7.2, "centre_eV": -2.69, "lower_mark_eV": -6.1, "upper_mark_eV": -0.6}, "Ge 4s": {"electrons_per_atom": 1.4, "centre_eV": -8.9, "lower_mark_eV": -11.8, "upper_mark_eV": -3.7}, "Ge 4p": {"electrons_per_atom": 2.6, "centre_eV": -4.11, "lower_mark_eV": -8.9, "upper_mark_eV": -1.3}}, "shares_within_0.3_eV_of_the_valence_band_top_percent": {"Os 5d": 78, "Ge 4p": 16, "Ge 4s": 2, "the rest": 3}, "shares_within_0.3_eV_of_the_conduction_band_bottom_percent": {"Os 5d": 67, "Ge 4p": 23, "Ge 4s": 4, "the rest": 6}, "shares_of_the_highest_filled_state_percent": {"Ge 4p": 67, "Os 5d": 19, "Ge 4s": 7, "the rest": 7}, "shares_of_the_lowest_empty_state_percent": {"Os 5d": 58, "Ge 4p": 31, "Ge 4s": 2, "the rest": 9}}, "structure": {"cell": {"a": 11.534, "b": 9.259, "c": 5.772}, "sites": [["Os", "4c", 0, 0.039, 0.25], ["Os", "4c", 0, 0.5755, 0.25], ["Os", "8d", 0.2452, 0.1869, 0.2415], ["Ge", "8d", 0.0737, 0.2119, 0.9563], ["Ge", "8d", 0.1318, 0.3953, 0.4012], ["Ge", "8d", 0.1787, 0.0655, 0.5913]], "relaxed_in": "r²SCAN", "starting_structure": "a calculated one from the Materials Project"}, "ground_state": {"method": "r²SCAN", "program": "our DFT code", "energy_above_hull_meV_per_atom": 0, "magnetic_order": "none"}, "notes_on_the_results": {"notes": ["The remaining notes are on the crystal's structure and ground state.", "The ground state's band edges weren't searched for again with spin–orbit coupling, so its gap with that may be too wide."]}, "run_times": {"this_property": ["Our DFT code, r²SCAN single point with density of states (40 atoms, 60 k-points, 300-point k-mesh for the density of states): 1.8 min on 16 vCPUs (AMD EPYC)."]}}